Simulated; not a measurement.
{"formula": "MnPtCr2O8", "space_group": "Cmmm", "property": "magnetic ordering temperature, exchange couplings and magnons", "method": {"name": "r²SCAN linear response, with a classical Monte Carlo", "program": "The DFT code and UppASD 6.0.2"}, "notes": ["The spins are turned slightly, with all the electrons free to relax, and the energy is mapped on E = −Σ J e·e over pairs of unit vectors, so a positive J favours parallel spins.", "In a ferrimagnet the Curie–Weiss temperature describes only the susceptibility far above the transition, and says little about the transition itself.", "The response leaves out the U with which the crystal was relaxed.", "The Curie–Weiss temperature is much rougher than an ordering temperature, and can have the wrong sign where couplings compete.", "A coupling's neighbours are the number of such pairs that an atom of its first site has, on average.", "The values leave out spin–orbit coupling.", "The remaining notes are on the crystal's structure and ground state.", "r²SCAN+U can choose the wrong magnetic order, or give one to a crystal that really has none."], "caution": "Some of these results are doubtful; see the notes after them.", "values": {"curie_temperature_K": 255, "mean_field_temperature_K": 418, "curie_weiss_temperature_K": 37, "model_keeps_the_order": true, "magnon_bandwidth_meV": 230, "spin_wave_stiffness_meV_Å2": 1250, "exchange_stiffness_pJ_per_m": 4.3, "mean_spins_with_what_they_induce_μB": {"Mn": 2.88, "Cr": 1.94}, "chief_couplings": [{"pair": "Cr–Cr", "distance_Å": 2.91, "neighbours": 1, "spins": "parallel", "J_meV": 37.4}, {"pair": "Cr–Cr", "distance_Å": 3.03, "neighbours": 1, "spins": "parallel", "J_meV": 48.2}, {"pair": "Cr–Cr", "distance_Å": 4.45, "neighbours": 4, "spins": "parallel", "J_meV": 1.9}, {"pair": "Cr–Cr", "distance_Å": 5.32, "neighbours": 4, "spins": "parallel", "J_meV": 1.5}, {"pair": "Cr–Cr", "distance_Å": 5.94, "neighbours": 2, "spins": "parallel", "J_meV": -3.0}, {"pair": "Mn–Cr", "distance_Å": 3.45, "neighbours": 4, "spins": "opposed", "J_meV": -1.2}, {"pair": "Mn–Cr", "distance_Å": 3.48, "neighbours": 4, "spins": "opposed", "J_meV": -8.5}]}, "structure": {"cell": {"a": 6.266, "b": 6.323, "c": 5.938}, "sites": [["Mn", "2a", 0, 0, 0], ["Pt", "2d", 0, 0, 0.5], ["Cr", "4l", 0, 0.5, 0.2449], ["O", "4g", 0.3032, 0, 0], ["O", "4h", 0.3102, 0, 0.5], ["O", "8n", 0, 0.1959, 0.2389]], "relaxed_in": "r²SCAN+U (U = 1.7 eV on Mn and 1 eV on Cr)", "starting_structure": "a calculated one from the Alexandria database"}, "ground_state": {"method": "r²SCAN+U", "program": "dft", "energy_above_hull_meV_per_atom": 11, "magnetic_order": "ferrimagnetic"}, "notes_on_the_results": {"notes": ["An oxide or a halide without a gap is often a false metal, whose couplings can be far from the real crystal's.", "In this calculation it is a metal. The moment on Pt (0.15 μB) counts as induced, and not as a spin. Induced moments are by Hirshfeld's partitioning.", "All of one atom's couplings add up to: Mn +36.3, Cr +122 meV. In such a sum each counts as positive where it favours this order. The model fades them out between 12 and 24 Å, and each sum is of the faded ones, though the chief couplings are given whole. In the model, parallel spins lie 31 meV per spin above this order, with the structure held.", "In the model this order is stable against every small turn, so no spiral, canting or other order lies lower.", "The magnons are from linear spin-wave theory without anisotropy. Their stiffness is the geometric mean of three principal values that run from 1000 to 1600 meV Å². The higher magnons would be broadened by the electrons' spin flips.", "The response is on a k-mesh of 864 points, with a smearing of 0.1 eV.", "A metal's distant couplings converge slowly. In our test on 142 metals of up to 16 atoms, by the force theorem, a k-mesh 1.5 times as fine, with the couplings faded out by 36 Å, changed the mean-field temperature by a median 1%. It changed those stiffnesses and magnon speeds that we would give as values by a median 3%, and one in ten by over 14%, and it reversed the order's stability against small turns in 9 of the metals.", "The remaining notes are on the crystal's structure and ground state.", "The crystal comes out as a metal with its U, which suits insulators: a U favours moments, and an order of charges or orbitals that would open a gap can be missed."]}, "run_times": {"this_property": ["r²SCAN single point (12 atoms, 144 k-points, spin-polarised, light settings): 20 s on 4 vCPUs (AMD EPYC).", "r²SCAN single point with exchange couplings (12 atoms, 864 k-points, spin-polarised): 6.5 min on 8 vCPUs (Intel Xeon).", "UppASD, classical Heisenberg Monte Carlo temperature scan with the model's ground state and spin waves (3 spins and 2,214 couplings per cell, supercells of some thousands of spins): 7.0 min on 2 vCPUs (Intel Xeon).", "Together these used 67 vCPU-minutes."]}}